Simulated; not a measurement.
{"pair": "Be–Ta", "atomic_numbers": [4, 73], "series": ["Short-range repulsion between Be and another atom", "Short-range repulsion between Ta and another atom"], "about": "The energy of two neutral atoms as they're pushed together, over that of the separate atoms in the same method. It sets how an ion scatters and slows in plasma etching, sputtering and implantation. Each value is that of the lowest electronic state found with the nuclei at rest. A real collision can be too fast to stay in that state, and can eject electrons, and in a solid the neighbours change the last few eV.", "method": "All-electron calculations in PySCF, spin-unrestricted, with scalar relativity (spin-free X2C), Gaussian nuclei, density fitting and no spin–orbit coupling. The basis is Dyall's uncontracted all-electron triple-zeta one, to which we added even-tempered diffuse functions, and d and f functions in its gaps. It has no counterpoise correction. Of the functionals, r²SCAN is the main one, and only ωB97M-V has a term for dispersion.", "search": "At each distance r²SCAN searched the spins and the numbers of filled σ, π, δ and φ orbitals, in the like double-zeta basis, with real orbitals and the symmetry C2v. It moved one electron at a time, tried the neighbouring distances' configurations and orbitals, and tried opposite spins on the two atoms. The other methods ranked up to twelve of its configurations within 2 eV of its lowest, in that basis. Its own lowest few and each of theirs were then run in the triple-zeta basis, where each method gives its lowest. They all start from r²SCAN's orbitals, so they can miss a state that it puts higher or lacks, as where Hartree–Fock would part the two spins further, or slide into another of the same symmetry. No solution's stability was tested, so one may be a saddle point, and too high. For each free atom, up to eight within 2 eV were run in every method. A d-block atom was also run from every high-spin filling of its s and d orbitals, and of their hybrids. Under about 100 eV, Hartree–Fock then made a like search of its own for the pair, and gives the lower of its two results. MP2 and CCSD(T) weren't run on that search's states.", "correlated_methods": "CCSD(T) is unrestricted MP2 in the triple-zeta basis, plus the difference between CCSD(T) and MP2 in the double-zeta one, without its highest empty orbitals. For the pair it's the lowest over the configurations that are lowest in r²SCAN, ωB97M-V or MP2. A run with an amplitude over 0.6 has broken down, and isn't counted, for the pair or for an atom. CCSD(T) also needs the same Hartree–Fock determinant in both bases. So under 100 eV it isn't given where a jump in the difference between their MP2 correlation energies suggests otherwise, as at about 0.2% of points. MP2 and CCSD(T) correlate the outer 31 of the 77 electrons, and are given only at distances where a gap still lies between those and the rest. In MP2 tests of four heavy pairs that freeze shallow shells, that raised the repulsion by up to 4% at 20 to 110 eV, and by up to 16% at a few eV.", "formulas": "ZBL, Kr–C and Molière aren't calculations of this pair. They're the general screened Coulomb formulas that simulators of sputtering and implantation use, with the last two on Firsov's screening length, as in SDTrimSP's manual (Mutzke et al., report IPP 2019-02).", "numerical_checks": "A sample of 89 pairs was searched again, about twice as widely. Atoms with open d shells are the hardest to search, and there is one such atom in 39 of those pairs, and two in 14. Of the sample's 1845 distances, the second search was over 0.05 eV lower at 5 (at worst by 0.08 eV, for Mg–La at 2.2 Å, or 4% of its energy of 2.11 eV), and the first at 4 (at worst by 0.12 eV, for Br–Zr at 2 Å, or 7.1% of its energy of -1.67 eV). At 24 test geometries of 12 pairs, a much finer grid, exact integrals on the same density, and dropping fewer nearly dependent functions each moved r²SCAN's repulsion by at most 0.004 eV, and at most 0.7%.", "lab_check": "This sort of pair hasn't been checked against measurements, which we have only for pairs of noble gases. Pairs of noble gases missed our check against 26 curves of 14 pairs, which were fitted to the scattering of fast beams between 1954 and 1974, and mostly come from one review (Leonas, Sov. Phys. Usp. 15, 266 (1973)). At the middles of those curves, from 0.4 to 78 eV, r²SCAN's closest approach is off by a mean 5.4% (the mark was 5%, the signed mean is +3.7% and the worst 13%), CCSD(T)'s by 5.4% and the ZBL formula's by 9.7%. In its changes between pairs, of a mean 0.61 Å, r²SCAN is off by 21% (the mark was a third), with the right sign in 219 of the 222 over 0.1 Å.", "doubts": ["All the methods lack spin–orbit coupling, which is strong in Ta. In rough tests of six pairs with W, Pt, Pb or Bi (smeared r²SCAN without spin, in the double-zeta basis), it raised the repulsion by 8 to 48% at 2 to 5 eV, and moved it by up to 5% near 35 eV, and by at most 0.6% over 200 eV. So the last few eV are probably too low, and the free atom's spin needn't be the real one's."], "free_atoms_in_r²SCAN": {"Be": {"spin": 0, "highest_filled_level_eV": -5.75}, "Ta": {"spin": 3, "highest_filled_level_eV": -4.72}}, "energies_eV": [{"distance_Å": 0.15, "r²SCAN": 8663.3, "LDA": 8658.6, "PBE0": 8661.3, "ωB97M-V": 8662.9, "Hartree–Fock": 8660.8, "MP2": 8659.3, "CCSD(T)": 8659.9, "ZBL": 9542.2, "Kr–C": 8962.6, "Molière": 8612.7}, {"distance_Å": 0.2, "r²SCAN": 4776.3, "LDA": 4773.4, "PBE0": 4775.2, "ωB97M-V": 4776.3, "Hartree–Fock": 4773.4, "MP2": 4771.6, "CCSD(T)": 4772.3, "ZBL": 5459.0, "Kr–C": 5101.9, "Molière": 4959.7}, {"distance_Å": 0.25, "r²SCAN": 2893.5, "LDA": 2890.9, "PBE0": 2892.9, "ωB97M-V": 2894.1, "Hartree–Fock": 2891.5, "MP2": 2889.2, "CCSD(T)": 2890.0, "ZBL": 3393.2, "Kr–C": 3170.1, "Molière": 3151.8}, {"distance_Å": 0.3, "r²SCAN": 1884.6, "LDA": 1881.7, "PBE0": 1884.3, "ωB97M-V": 1885.7, "Hartree–Fock": 1884.5, "MP2": 1881.3, "CCSD(T)": 1882.3, "ZBL": 2230.4, "Kr–C": 2084.7, "Molière": 2139.3}, {"distance_Å": 0.35, "r²SCAN": 1283.9, "LDA": 1280.7, "PBE0": 1284.1, "ωB97M-V": 1285.3, "Hartree–Fock": 1286.0, "MP2": 1281.2, "CCSD(T)": 1282.5, "ZBL": 1528.1, "Kr–C": 1427.0, "Molière": 1519.9}, {"distance_Å": 0.4, "r²SCAN": 897.7, "LDA": 894.5, "PBE0": 898.0, "ωB97M-V": 899.0, "Hartree–Fock": 900.9, "MP2": 895.1, "CCSD(T)": 896.9, "ZBL": 1081.3, "Kr–C": 1007.1, "Molière": 1115.6}, {"distance_Å": 0.45, "r²SCAN": 640.9, "LDA": 637.9, "PBE0": 641.4, "ωB97M-V": 642.2, "Hartree–Fock": 644.6, "MP2": 638.3, "CCSD(T)": 640.3, "ZBL": 785.4, "Kr–C": 728.4, "Molière": 838.3}, {"distance_Å": 0.5, "r²SCAN": 467.2, "LDA": 464.5, "PBE0": 467.8, "ωB97M-V": 468.5, "Hartree–Fock": 471.1, "MP2": 464.8, "CCSD(T)": 467.0, "ZBL": 582.9, "Kr–C": 537.5, "Molière": 641.1}, {"distance_Å": 0.6, "r²SCAN": 263.4, "LDA": 260.8, "PBE0": 264.0, "ωB97M-V": 264.6, "Hartree–Fock": 267.5, "MP2": 261.8, "CCSD(T)": 263.8, "ZBL": 337.8, "Kr–C": 307.4, "Molière": 389.0}, {"distance_Å": 0.7, "r²SCAN": 156.8, "LDA": 154.3, "PBE0": 157.3, "ωB97M-V": 157.9, "Hartree–Fock": 160.9, "MP2": 155.8, "CCSD(T)": 157.6, "ZBL": 206.2, "Kr–C": 185.0, "Molière": 244.2}, {"distance_Å": 0.8, "r²SCAN": 95.24, "LDA": 92.97, "PBE0": 95.63, "ωB97M-V": 96.16, "Hartree–Fock": 99.09, "MP2": 94.74, "CCSD(T)": 96.21, "ZBL": 130.8, "Kr–C": 115.7, "Molière": 156.8}, {"distance_Å": 0.9, "r²SCAN": 58.2, "LDA": 56.14, "PBE0": 58.49, "ωB97M-V": 58.98, "Hartree–Fock": 61.68, "MP2": 57.91, "CCSD(T)": 59.18, "ZBL": 85.48, "Kr–C": 74.6, "Molière": 102.4}, {"distance_Å": 1.0, "r²SCAN": 35.84, "LDA": 33.99, "PBE0": 36.06, "ωB97M-V": 36.52, "Hartree–Fock": 39.0, "MP2": 35.7, "CCSD(T)": 36.77, "ZBL": 57.21, "Kr–C": 49.19, "Molière": 67.71}, {"distance_Å": 1.1, "r²SCAN": 22.43, "LDA": 20.78, "PBE0": 22.63, "ωB97M-V": 23.07, "Hartree–Fock": 25.37, "MP2": 22.45, "CCSD(T)": 23.35, "ZBL": 39.06, "Kr–C": 33.01, "Molière": 45.24}, {"distance_Å": 1.2, "r²SCAN": 14.41, "LDA": 12.96, "PBE0": 14.63, "ωB97M-V": 15.06, "Hartree–Fock": 17.2, "MP2": 14.64, "CCSD(T)": 15.34, "ZBL": 27.14, "Kr–C": 22.46, "Molière": 30.48}, {"distance_Å": 1.3, "r²SCAN": 9.559, "LDA": 8.266, "PBE0": 9.799, "ωB97M-V": 10.17, "Hartree–Fock": 12.22, "MP2": 9.818, "CCSD(T)": 10.47, "ZBL": 19.15, "Kr–C": 15.45, "Molière": 20.68}, {"distance_Å": 1.4, "r²SCAN": 6.369, "LDA": 5.013, "PBE0": 6.451, "ωB97M-V": 6.856, "Hartree–Fock": 8.915, "MP2": 6.669, "CCSD(T)": 7.124, "ZBL": 13.71, "Kr–C": 10.72, "Molière": 14.11}, {"distance_Å": 1.5, "r²SCAN": 4.114, "LDA": 2.847, "PBE0": 4.19, "ωB97M-V": 4.652, "Hartree–Fock": 6.535, "MP2": 4.629, "CCSD(T)": 4.879, "ZBL": 9.942, "Kr–C": 7.486, "Molière": 9.681}, {"distance_Å": 1.6, "r²SCAN": 2.597, "LDA": 1.383, "PBE0": 2.661, "ωB97M-V": 3.178, "Hartree–Fock": 4.465, "MP2": 2.523, "CCSD(T)": 3.195, "ZBL": 7.298, "Kr–C": 5.26, "Molière": 6.67}, {"distance_Å": 1.8, "r²SCAN": 0.497, "LDA": -0.193, "PBE0": 0.687, "ωB97M-V": 1.34, "Hartree–Fock": 1.805, "MP2": 0.73, "CCSD(T)": 1.412, "ZBL": 4.062, "Kr–C": 2.633, "Molière": 3.203}, {"distance_Å": 2.0, "r²SCAN": -0.927, "LDA": -1.322, "PBE0": -0.706, "ωB97M-V": 0.031, "Hartree–Fock": 0.376, "MP2": -0.56, "CCSD(T)": 0.061, "ZBL": 2.349, "Kr–C": 1.337, "Molière": 1.557}, {"distance_Å": 2.2, "r²SCAN": -1.452, "LDA": -1.756, "PBE0": -1.211, "ωB97M-V": -0.405, "Hartree–Fock": -0.18, "MP2": -0.861, "CCSD(T)": -0.393, "ZBL": 1.403, "Kr–C": 0.686, "Molière": 0.765}], "closest_approach": {"about": "The turning point of a head-on collision with that energy in the centre-of-mass frame, by interpolating each method's energies.", "values": [{"energy_eV": 1, "distance_Å": {"r²SCAN": 1.744, "LDA": 1.638, "PBE0": 1.763, "ωB97M-V": 1.841, "Hartree–Fock": 1.893, "MP2": 1.764, "CCSD(T)": 1.849, "ZBL": 2.337, "Kr–C": 2.087, "Molière": 2.124}, "formulas'_errors_in_%_of_r²SCAN's_distance": {"ZBL": 34.0, "Kr–C": 19.6, "Molière": 21.8}, "of_the_methods_but_Hartree–Fock": {"spread_in_%_of_r²SCAN's_distance": 12.1, "against_ZBL": "all stop the atoms closer together"}}, {"energy_eV": 3, "distance_Å": {"r²SCAN": 1.571, "LDA": 1.491, "PBE0": 1.575, "ωB97M-V": 1.615, "Hartree–Fock": 1.695, "MP2": 1.572, "CCSD(T)": 1.616, "ZBL": 1.909, "Kr–C": 1.762, "Molière": 1.818}, "formulas'_errors_in_%_of_r²SCAN's_distance": {"ZBL": 21.6, "Kr–C": 12.2, "Molière": 15.8}, "of_the_methods_but_Hartree–Fock": {"spread_in_%_of_r²SCAN's_distance": 7.9, "against_ZBL": "all stop the atoms closer together"}}, {"energy_eV": 10, "distance_Å": {"r²SCAN": 1.289, "LDA": 1.258, "PBE0": 1.295, "ωB97M-V": 1.304, "Hartree–Fock": 1.363, "MP2": 1.295, "CCSD(T)": 1.312, "ZBL": 1.498, "Kr–C": 1.419, "Molière": 1.491}, "formulas'_errors_in_%_of_r²SCAN's_distance": {"ZBL": 16.2, "Kr–C": 10.1, "Molière": 15.7}, "of_the_methods_but_Hartree–Fock": {"spread_in_%_of_r²SCAN's_distance": 4.2, "against_ZBL": "all stop the atoms closer together"}}, {"energy_eV": 30, "distance_Å": {"r²SCAN": 1.037, "LDA": 1.025, "PBE0": 1.039, "ωB97M-V": 1.042, "Hartree–Fock": 1.06, "MP2": 1.037, "CCSD(T)": 1.044, "ZBL": 1.172, "Kr–C": 1.125, "Molière": 1.204}, "formulas'_errors_in_%_of_r²SCAN's_distance": {"ZBL": 13.0, "Kr–C": 8.4, "Molière": 16.1}, "of_the_methods_but_Hartree–Fock": {"spread_in_%_of_r²SCAN's_distance": 1.8, "against_ZBL": "all stop the atoms closer together"}}, {"energy_eV": 100, "distance_Å": {"r²SCAN": 0.79, "LDA": 0.786, "PBE0": 0.791, "ωB97M-V": 0.792, "Hartree–Fock": 0.798, "MP2": 0.789, "CCSD(T)": 0.792, "ZBL": 0.862, "Kr–C": 0.833, "Molière": 0.906}, "formulas'_errors_in_%_of_r²SCAN's_distance": {"ZBL": 9.1, "Kr–C": 5.4, "Molière": 14.6}, "of_the_methods_but_Hartree–Fock": {"spread_in_%_of_r²SCAN's_distance": 0.8, "against_ZBL": "all stop the atoms closer together"}}, {"energy_eV": 300, "distance_Å": {"r²SCAN": 0.576, "LDA": 0.575, "PBE0": 0.577, "ωB97M-V": 0.577, "Hartree–Fock": 0.579, "MP2": 0.575, "CCSD(T)": 0.576, "ZBL": 0.623, "Kr–C": 0.605, "Molière": 0.655}, "formulas'_errors_in_%_of_r²SCAN's_distance": {"ZBL": 8.1, "Kr–C": 4.9, "Molière": 13.7}, "of_the_methods_but_Hartree–Fock": {"spread_in_%_of_r²SCAN's_distance": 0.4, "against_ZBL": "all stop the atoms closer together"}}, {"energy_eV": 1000, "distance_Å": {"r²SCAN": 0.3846, "LDA": 0.3841, "PBE0": 0.3846, "ωB97M-V": 0.3848, "Hartree–Fock": 0.385, "MP2": 0.3842, "CCSD(T)": 0.3844, "ZBL": 0.4119, "Kr–C": 0.4011, "Molière": 0.4187}, "formulas'_errors_in_%_of_r²SCAN's_distance": {"ZBL": 7.1, "Kr–C": 4.3, "Molière": 8.9}, "of_the_methods_but_Hartree–Fock": {"spread_in_%_of_r²SCAN's_distance": 0.2, "against_ZBL": "all stop the atoms closer together"}}, {"energy_eV": 3000, "distance_Å": {"r²SCAN": 0.2461, "LDA": 0.246, "PBE0": 0.2461, "ωB97M-V": 0.2461, "Hartree–Fock": 0.246, "MP2": 0.2459, "CCSD(T)": 0.246, "ZBL": 0.2641, "Kr–C": 0.2563, "Molière": 0.256}, "formulas'_errors_in_%_of_r²SCAN's_distance": {"ZBL": 7.3, "Kr–C": 4.1, "Molière": 4.0}, "of_the_methods_but_Hartree–Fock": {"spread_in_%_of_r²SCAN's_distance": 0.1, "against_ZBL": "all stop the atoms closer together"}}]}, "momentum_transfer_cross_section": {"about": "The classical scattering integral of 1 − cos θ over the impact area, at that energy in the centre-of-mass frame, by our own quadrature. A calculated curve counts only where it's positive, so the pair's attraction is left out. The nuclear stopping is the energy that the moving atom loses to one at rest, integrated over the impact area, and so is that area times half its loss in a head-on collision. It's for the elements' mean masses, and leaves out electronic stopping.", "values": [{"energy_eV": 100, "area_Å²": {"r²SCAN": 2.34, "LDA": 2.31, "PBE0": 2.35, "ωB97M-V": 2.35, "Hartree–Fock": 2.4, "MP2": 2.33, "CCSD(T)": 2.35, "ZBL": 2.84, "Kr–C": 2.64, "Molière": 3.1}, "formulas'_errors_in_%_of_r²SCAN's_area": {"ZBL": 21.4, "Kr–C": 13.0, "Molière": 32.5}, "nuclear_stopping": {"Be on Ta": {"energy_in_the_laboratory_eV": 105, "eV_Å²": {"r²SCAN": 22.2, "ZBL": 27.0}}, "Ta on Be": {"energy_in_the_laboratory_eV": 2108, "eV_Å²": {"r²SCAN": 446.0, "ZBL": 541.0}}}}, {"energy_eV": 300, "area_Å²": {"r²SCAN": 1.32, "LDA": 1.31, "PBE0": 1.32, "ωB97M-V": 1.32, "Hartree–Fock": 1.33, "MP2": 1.31, "CCSD(T)": 1.32, "ZBL": 1.54, "Kr–C": 1.45, "Molière": 1.72}, "formulas'_errors_in_%_of_r²SCAN's_area": {"ZBL": 17.1, "Kr–C": 9.9, "Molière": 30.3}, "nuclear_stopping": {"Be on Ta": {"energy_in_the_laboratory_eV": 315, "eV_Å²": {"r²SCAN": 37.5, "ZBL": 43.9}}, "Ta on Be": {"energy_in_the_laboratory_eV": 6323, "eV_Å²": {"r²SCAN": 753.0, "ZBL": 882.0}}}}, {"energy_eV": 1000, "area_Å²": {"r²SCAN": 0.615, "LDA": 0.614, "PBE0": 0.616, "ωB97M-V": 0.616, "Hartree–Fock": 0.617, "MP2": 0.613, "CCSD(T)": 0.615, "ZBL": 0.71, "Kr–C": 0.672, "Molière": 0.763}, "formulas'_errors_in_%_of_r²SCAN's_area": {"ZBL": 15.4, "Kr–C": 9.2, "Molière": 24.0}, "nuclear_stopping": {"Be on Ta": {"energy_in_the_laboratory_eV": 1050, "eV_Å²": {"r²SCAN": 58.4, "ZBL": 67.4}}, "Ta on Be": {"energy_in_the_laboratory_eV": 21078, "eV_Å²": {"r²SCAN": 1170.0, "ZBL": 1350.0}}}}, {"energy_eV": 3000, "area_Å²": {"r²SCAN": 0.271, "LDA": 0.271, "PBE0": 0.271, "ωB97M-V": 0.271, "Hartree–Fock": 0.271, "MP2": 0.271, "CCSD(T)": 0.271, "ZBL": 0.312, "Kr–C": 0.295, "Molière": 0.308}, "formulas'_errors_in_%_of_r²SCAN's_area": {"ZBL": 14.8, "Kr–C": 8.6, "Molière": 13.6}, "nuclear_stopping": {"Be on Ta": {"energy_in_the_laboratory_eV": 3149, "eV_Å²": {"r²SCAN": 77.2, "ZBL": 88.7}}, "Ta on Be": {"energy_in_the_laboratory_eV": 63234, "eV_Å²": {"r²SCAN": 1550.0, "ZBL": 1780.0}}}}]}, "electronic_states": {"about": "In r²SCAN. The screening is the energy as a share of the bare nuclei's repulsion. The spin is the excess of electrons with one spin over those with the other, or 2S. Where S² is well over S(S + 1), the determinant mixes several spin states, and its spin needn't be the true ground state's. Other methods' spins are given where their lowest configuration's differs. A dipole is positive if the second atom's end is. The next configuration's energy is over the lowest's, and is given only where one that was run lies within 1 eV. It has to differ in its numbers of σ, π, δ or φ electrons, or of doubly filled orbitals.", "values": [{"distance_Å": 0.15, "screening": 0.309, "electrons": "27 σ, 32 π, 14 δ, 4 φ", "spin": 3, "S²": 3.75, "highest_filled_level_eV": -5.31, "dipole_D": -0.08, "next_configuration_eV": 0.74, "starts_tried": 20}, {"distance_Å": 0.2, "screening": 0.227, "electrons": "27 σ, 32 π, 14 δ, 4 φ", "spin": 3, "S²": 3.75, "highest_filled_level_eV": -5.31, "dipole_D": -0.04, "next_configuration_eV": 0.94, "starts_tried": 19}, {"distance_Å": 0.25, "screening": 0.172, "electrons": "27 σ, 32 π, 14 δ, 4 φ", "spin": 3, "S²": 3.75, "highest_filled_level_eV": -5.13, "dipole_D": 0.03, "next_configuration_eV": 0.91, "starts_tried": 19}, {"distance_Å": 0.3, "screening": 0.134, "electrons": "27 σ, 32 π, 14 δ, 4 φ", "spin": 3, "S²": 3.75, "highest_filled_level_eV": -4.76, "dipole_D": 0.09, "next_configuration_eV": 0.35, "starts_tried": 18}, {"distance_Å": 0.35, "screening": 0.107, "electrons": "28 σ, 32 π, 13 δ, 4 φ", "spin": 1, "S²": 0.75, "highest_filled_level_eV": -5.77, "dipole_D": 0.77, "spin_in_other_methods": {"Hartree–Fock": 3}, "next_configuration_eV": 0.35, "starts_tried": 14}, {"distance_Å": 0.4, "screening": 0.0854, "electrons": "28 σ, 32 π, 13 δ, 4 φ", "spin": 1, "S²": 0.75, "highest_filled_level_eV": -5.64, "dipole_D": 0.93, "starts_tried": 14}, {"distance_Å": 0.45, "screening": 0.0686, "electrons": "28 σ, 32 π, 13 δ, 4 φ", "spin": 1, "S²": 0.76, "highest_filled_level_eV": -5.03, "dipole_D": 1.09, "starts_tried": 14}, {"distance_Å": 0.5, "screening": 0.0556, "electrons": "28 σ, 32 π, 13 δ, 4 φ", "spin": 1, "S²": 0.76, "highest_filled_level_eV": -4.53, "dipole_D": 1.29, "starts_tried": 14}, {"distance_Å": 0.6, "screening": 0.0376, "electrons": "28 σ, 32 π, 13 δ, 4 φ", "spin": 1, "S²": 0.76, "highest_filled_level_eV": -3.84, "dipole_D": 1.84, "starts_tried": 9}, {"distance_Å": 0.7, "screening": 0.0261, "electrons": "28 σ, 32 π, 13 δ, 4 φ", "spin": 1, "S²": 0.76, "highest_filled_level_eV": -3.51, "dipole_D": 2.38, "starts_tried": 8}, {"distance_Å": 0.8, "screening": 0.0181, "electrons": "28 σ, 32 π, 13 δ, 4 φ", "spin": 1, "S²": 0.77, "highest_filled_level_eV": -3.4, "dipole_D": 2.79, "starts_tried": 8}, {"distance_Å": 0.9, "screening": 0.0125, "electrons": "28 σ, 32 π, 13 δ, 4 φ", "spin": 1, "S²": 0.77, "highest_filled_level_eV": -3.43, "dipole_D": 3.03, "starts_tried": 9}, {"distance_Å": 1.0, "screening": 0.00852, "electrons": "28 σ, 32 π, 13 δ, 4 φ", "spin": 1, "S²": 0.78, "highest_filled_level_eV": -3.53, "dipole_D": 3.11, "starts_tried": 13}, {"distance_Å": 1.1, "screening": 0.00587, "electrons": "28 σ, 32 π, 13 δ, 4 φ", "spin": 1, "S²": 0.8, "highest_filled_level_eV": -3.66, "dipole_D": 3.06, "next_configuration_eV": 0.8, "starts_tried": 14}, {"distance_Å": 1.2, "screening": 0.00411, "electrons": "28 σ, 32 π, 13 δ, 4 φ", "spin": 1, "S²": 0.82, "highest_filled_level_eV": -3.82, "dipole_D": 2.85, "next_configuration_eV": 0.54, "starts_tried": 14}, {"distance_Å": 1.3, "screening": 0.00296, "electrons": "28 σ, 32 π, 13 δ, 4 φ", "spin": 1, "S²": 0.84, "highest_filled_level_eV": -3.95, "dipole_D": 2.47, "next_configuration_eV": 0.19, "starts_tried": 19}, {"distance_Å": 1.4, "screening": 0.00212, "electrons": "29 σ, 32 π, 12 δ, 4 φ", "spin": 1, "S²": 0.76, "highest_filled_level_eV": -4.11, "dipole_D": 1.2, "next_configuration_eV": 0.1, "starts_tried": 19}, {"distance_Å": 1.5, "screening": 0.00147, "electrons": "29 σ, 32 π, 12 δ, 4 φ", "spin": 1, "S²": 0.77, "highest_filled_level_eV": -4.16, "dipole_D": 1.57, "spin_in_other_methods": {"Hartree–Fock": 7}, "next_configuration_eV": 0.24, "starts_tried": 21}, {"distance_Å": 1.6, "screening": 0.000988, "electrons": "29 σ, 32 π, 12 δ, 4 φ", "spin": 1, "S²": 0.78, "highest_filled_level_eV": -4.12, "dipole_D": 1.69, "spin_in_other_methods": {"Hartree–Fock": 7}, "next_configuration_eV": 0.11, "starts_tried": 19}, {"distance_Å": 1.8, "screening": 0.000213, "electrons": "30 σ, 30 π, 13 δ, 4 φ", "spin": 5, "S²": 8.76, "highest_filled_level_eV": -4.13, "dipole_D": 1.9, "spin_in_other_methods": {"LDA": 1, "Hartree–Fock": 3}, "next_configuration_eV": 0.05, "starts_tried": 26}, {"distance_Å": 2.0, "screening": -0.000441, "electrons": "30 σ, 30 π, 13 δ, 4 φ", "spin": 5, "S²": 8.76, "highest_filled_level_eV": -4.15, "dipole_D": 2.13, "spin_in_other_methods": {"Hartree–Fock": 3}, "next_configuration_eV": 0.53, "starts_tried": 23}, {"distance_Å": 2.2, "screening": -0.00076, "electrons": "30 σ, 30 π, 13 δ, 4 φ", "spin": 5, "S²": 8.76, "highest_filled_level_eV": -4.12, "dipole_D": 2.19, "next_configuration_eV": 0.46, "starts_tried": 22}]}, "convergence_with_the_basis": [{"distance_Å": 0.25, "r²SCAN_eV": {"double_zeta": 2907.6, "triple_zeta": 2893.5, "quadruple_zeta": 2891.2}, "triple_over_quadruple_in_%": 0.1}, {"distance_Å": 0.6, "r²SCAN_eV": {"double_zeta": 266.1, "triple_zeta": 263.4, "quadruple_zeta": 263.1}, "triple_over_quadruple_in_%": 0.1}, {"distance_Å": 1.0, "r²SCAN_eV": {"double_zeta": 36.36, "triple_zeta": 35.84, "quadruple_zeta": 35.69}, "triple_over_quadruple_in_%": 0.4}, {"distance_Å": 1.6, "r²SCAN_eV": {"double_zeta": 2.631, "triple_zeta": 2.597, "quadruple_zeta": 2.584}, "triple_over_quadruple_in_%": 0.5}], "against_VASP": {"about": "How close VASP's PAW files can come. These are other runs than those above: r²SCAN without spin and with Fermi smearing of 0.3 eV, for the pair and its atoms, so that both codes treat spin and occupations alike. The values are free energies. VASP had its PBE-made files, a cubic box of 11 Å and the stated cutoff. Its error is against PySCF with all electrons, and includes those of its frozen cores, its overlapping spheres, its cutoff and its box, and that of PySCF's basis. The box's reached 3.5% in tests with Cs, at 3 eV. VASP's error is given as a percentage only where the all-electron repulsion is over 3 eV. A null is a run that didn't converge or finish, as VASP's may not where its spheres overlap far.", "values": [{"distance_Å": 0.7, "all_electrons_eV": 155.9, "VASP_eV": {"Be and Ta at 400 eV": 58.51, "Be_sv and Ta_pv at 400 eV": 196.0, "Be_sv_GW and Ta_sv_GW at 900 eV": 167.8}, "error_in_%": {"Be and Ta at 400 eV": -62.5, "Be_sv and Ta_pv at 400 eV": 25.7, "Be_sv_GW and Ta_sv_GW at 900 eV": 7.6}}, {"distance_Å": 0.8, "all_electrons_eV": 94.38, "VASP_eV": {"Be and Ta at 400 eV": 40.01, "Be_sv and Ta_pv at 400 eV": 121.5, "Be_sv_GW and Ta_sv_GW at 900 eV": 99.73}, "error_in_%": {"Be and Ta at 400 eV": -57.6, "Be_sv and Ta_pv at 400 eV": 28.8, "Be_sv_GW and Ta_sv_GW at 900 eV": 5.7}}, {"distance_Å": 0.9, "all_electrons_eV": 57.32, "VASP_eV": {"Be and Ta at 400 eV": 27.36, "Be_sv and Ta_pv at 400 eV": 73.31, "Be_sv_GW and Ta_sv_GW at 900 eV": 58.8}, "error_in_%": {"Be and Ta at 400 eV": -52.3, "Be_sv and Ta_pv at 400 eV": 27.9, "Be_sv_GW and Ta_sv_GW at 900 eV": 2.6}}, {"distance_Å": 1.0, "all_electrons_eV": 34.93, "VASP_eV": {"Be and Ta at 400 eV": 18.81, "Be_sv and Ta_pv at 400 eV": 43.1, "Be_sv_GW and Ta_sv_GW at 900 eV": 34.96}, "error_in_%": {"Be and Ta at 400 eV": -46.1, "Be_sv and Ta_pv at 400 eV": 23.4, "Be_sv_GW and Ta_sv_GW at 900 eV": 0.1}}, {"distance_Å": 1.1, "all_electrons_eV": 21.5, "VASP_eV": {"Be and Ta at 400 eV": 13.1, "Be_sv and Ta_pv at 400 eV": 24.98, "Be_sv_GW and Ta_sv_GW at 900 eV": 21.39}, "error_in_%": {"Be and Ta at 400 eV": -39.1, "Be_sv and Ta_pv at 400 eV": 16.2, "Be_sv_GW and Ta_sv_GW at 900 eV": -0.5}}, {"distance_Å": 1.2, "all_electrons_eV": 13.45, "VASP_eV": {"Be and Ta at 400 eV": 9.258, "Be_sv and Ta_pv at 400 eV": 14.62, "Be_sv_GW and Ta_sv_GW at 900 eV": 13.56}, "error_in_%": {"Be and Ta at 400 eV": -31.2, "Be_sv and Ta_pv at 400 eV": 8.7, "Be_sv_GW and Ta_sv_GW at 900 eV": 0.8}}, {"distance_Å": 1.3, "all_electrons_eV": 8.538, "VASP_eV": {"Be and Ta at 400 eV": 6.532, "Be_sv and Ta_pv at 400 eV": 8.834, "Be_sv_GW and Ta_sv_GW at 900 eV": 8.732}, "error_in_%": {"Be and Ta at 400 eV": -23.5, "Be_sv and Ta_pv at 400 eV": 3.5, "Be_sv_GW and Ta_sv_GW at 900 eV": 2.3}}, {"distance_Å": 1.4, "all_electrons_eV": 5.348, "VASP_eV": {"Be and Ta at 400 eV": 4.427, "Be_sv and Ta_pv at 400 eV": 5.435, "Be_sv_GW and Ta_sv_GW at 900 eV": 5.496}, "error_in_%": {"Be and Ta at 400 eV": -17.2, "Be_sv and Ta_pv at 400 eV": 1.6, "Be_sv_GW and Ta_sv_GW at 900 eV": 2.8}}, {"distance_Å": 1.5, "all_electrons_eV": 3.144, "VASP_eV": {"Be and Ta at 400 eV": 2.744, "Be_sv and Ta_pv at 400 eV": 3.216, "Be_sv_GW and Ta_sv_GW at 900 eV": 3.227}, "error_in_%": {"Be and Ta at 400 eV": -12.7, "Be_sv and Ta_pv at 400 eV": 2.3, "Be_sv_GW and Ta_sv_GW at 900 eV": 2.6}}, {"distance_Å": 1.6, "all_electrons_eV": 1.592, "VASP_eV": {"Be and Ta at 400 eV": 1.433, "Be_sv and Ta_pv at 400 eV": 1.666, "Be_sv_GW and Ta_sv_GW at 900 eV": 1.637}}, {"distance_Å": 1.8, "all_electrons_eV": -0.244, "VASP_eV": {"Be and Ta at 400 eV": -0.249, "Be_sv and Ta_pv at 400 eV": -0.195, "Be_sv_GW and Ta_sv_GW at 900 eV": -0.214}}]}, "run_times": ["a free atom's levels in PySCF, in r²SCAN and then Hartree–Fock, to choose its frozen core, 2 runs (1 atoms): 2 to 37 s each on 16 vCPUs (AMD EPYC).", "all-electron runs of a free atom in PySCF: a search of its configurations in r²SCAN, and then LDA, PBE0, ωB97M-V, Hartree–Fock, MP2 and CCSD(T), 2 runs (1 atoms): 8 to 904 s each on 16 vCPUs (AMD EPYC).", "all-electron runs of the pair at each distance in PySCF: a search of its configurations in r²SCAN, and then LDA, PBE0, ωB97M-V, Hartree–Fock, MP2 and CCSD(T) (2 atoms): 3,000 s on 32 vCPUs (AMD EPYC).", "a search of the pair's configurations, in all-electron Hartree–Fock in PySCF (2 atoms): 3,299 s on 16 vCPUs (AMD EPYC).", "all-electron runs of a free atom in PySCF, from each high-spin filling of its s and d orbitals: r²SCAN, LDA, PBE0, ωB97M-V, Hartree–Fock, MP2 and CCSD(T) (1 atoms): 294 s on 16 vCPUs (AMD EPYC).", "a wider search of the pair's configurations, in all-electron r²SCAN in PySCF (2 atoms): 794 s on 32 vCPUs (AMD EPYC).", "all-electron r²SCAN single points without spin in PySCF, of the pair and its atoms (2 atoms): 112 s on 16 vCPUs (AMD EPYC)."]}